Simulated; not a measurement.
{"formula": "CsCrP2O7", "space_group": "P2_1/c", "property": "band gap and magnetic moments under pressure", "method": {"name": "r²SCAN+U (U = 1 eV on Cr), from cells of slightly less and more volume with the shape and atoms relaxed, at 0 K", "program": "dft", "known_error": "In our tests of r²SCAN on nine mostly stiff crystals without moments, the gap's dE/d ln V was on average 1.0 eV from the measured one and its dE/dP 7 meV per GPa, though a soft crystal's error per GPa can be many times that, and those tests say nothing of a magnet's slopes."}, "notes": ["The remaining notes are on the crystal's structure and ground state.", "In our tests on oxides, the gap in r²SCAN with a U missed measured ones by 0.5 eV on average, and was about as often too wide as too narrow.", "r²SCAN+U can choose the wrong magnetic order, or give one to a crystal that really has none."], "values": {"gap_slope_with_pressure_meV_per_GPa": 46.1, "gap_slope_with_log_volume_eV": -3.14, "least_direct_gap_slope_with_log_volume_eV": -3.17, "log_moment_slope_with_log_volume": 0.03, "hydrostatic_bulk_modulus_GPa": 68.0}, "structure": {"cell": {"a": 7.689, "b": 9.898, "c": 8.348, "beta": 104.98}, "sites": [["Cs", "4e", 0.197, 0.2049, 0.04], ["Cr", "4e", 0.2407, 0.6016, 0.2592], ["P", "4e", 0.1292, 0.5947, 0.8335], ["P", "4e", 0.4232, 0.6264, 0.6827], ["O", "4e", 0.0173, 0.0031, 0.7673], ["O", "4e", 0.0935, 0.738, 0.7652], ["O", "4e", 0.1548, 0.5846, 0.0172], ["O", "4e", 0.3151, 0.5459, 0.7964], ["O", "4e", 0.318, 0.6022, 0.5059], ["O", "4e", 0.3889, 0.0668, 0.7698], ["O", "4e", 0.434, 0.7255, 0.2361]], "relaxed_in": "r²SCAN+U (U = 1 eV on Cr)", "starting_structure": "a calculated one from the Materials Project"}, "ground_state": {"method": "r²SCAN+U", "program": "dft", "energy_above_hull_meV_per_atom": 0, "band_gap_eV": 3.36, "magnetic_order": "antiferromagnetic"}, "notes_on_the_results": {"notes": ["With 2% less and more volume (steps of 0.02 in ln V), and the shape and atoms relaxed, in the same magnetic order, the pressure changes by +1.43 and −1.29 GPa, which is a bulk modulus of 68.0 GPa. Each 1% of volume changes a by 0.40%, b by 0.32% and c by 0.29%, and the angles too.", "The r²SCAN+U gap changes by +60 meV when squeezed and by −66 meV when stretched, so dE/d ln V is −3.14 eV and dE/dP is 46.1 meV per GPa.", "The least direct gap changes by +61 meV when squeezed and by −66 meV when stretched, so its dE/d ln V is −3.17 eV and its dE/dP is 46.7 meV per GPa.", "The integral of the spin density's size, which is 0.28 μB per atom, changes by −0.06% when squeezed and by +0.05% when stretched, so d ln m/d ln V is 0.03."]}, "run_times": {"this_property": ["r²SCAN+U relaxation in a fixed cell, 7 runs (44 atoms, 72 k-points, spin-polarised): from 3.7 min (5 steps) to 7.8 min (6 steps) on 16 vCPUs, summing to 39 min.", "r²SCAN+U single point with band energies, 3 runs (44 atoms, 72 k-points, spin-polarised): from 2.7 min to 5.3 min (both of those: bands at 57 k-points) on 16 vCPUs (Intel Xeon), summing to 11 min.", "Together these used 13 vCPU-hours."]}}